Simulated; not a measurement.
{"formula": "CsRbAg2HfSe4", "space_group": "P2", "property": "electric field gradients and quadrupole couplings", "method": {"name": "r²SCAN+rVV10", "program": "dft", "known_error": "In our tests on 74 crystals, 83 quadrupole couplings of various elements lay typically 10% from the measured ones, and within 25% four times in five, though small ones can be far off."}, "notes": ["The gradients are for atoms at rest. Vzz is the tensor's principal value of largest size. A coupling is the size of eQVzz/h, for the isotope's tabulated quadrupole moment Q (Stone, IAEA, INDC(NDS)-0833, 2021). A site's number counts its element's sites in the structure's order.", "Spin–orbit coupling is left out, which can move the gradients at and beside Hf. In our tests it moved some heavy elements' by next to nothing, and Bi's in Bi₂Se₃ by over half.", "The remaining notes are on the crystal's structure and ground state.", "r²SCAN+rVV10 puts Cu's and Ag's filled d levels too high, so such a compound's gap is typically 0.6 to 1.1 eV too narrow, and can close."], "values": {"sites": {"Cs": {"Vzz_1e21_V_per_m2": -2.52, "asymmetry": 0.68, "isotope": "133Cs", "quadrupole_coupling_size_MHz": 0.209, "highest_NQR_line_MHz": 0.043}, "Rb": {"Vzz_1e21_V_per_m2": -2.39, "asymmetry": 0.7, "Vzz_axis": "at 18° to its shortest bond (to Se)", "isotope": "87Rb", "quadrupole_coupling_size_MHz": 7.71, "highest_NQR_line_MHz": 4.16}, "Ag1": {"Vzz_1e21_V_per_m2": -3.22, "asymmetry": 0.53}, "Ag2": {"Vzz_1e21_V_per_m2": -3.26, "asymmetry": 0.6}, "Hf": {"Vzz_1e21_V_per_m2": -2.12, "asymmetry": 0.09, "isotope": "177Hf", "quadrupole_coupling_size_MHz": 173, "highest_NQR_line_MHz": 37.0}, "Se1": {"Vzz_1e21_V_per_m2": 11.2, "asymmetry": 0.7}, "Se2": {"Vzz_1e21_V_per_m2": 11.0, "asymmetry": 0.72}}}, "structure": {"cell": {"a": 6.241, "b": 6.219, "c": 7.614, "beta": 112.81}, "sites": [["Cs", "1a", 0, 0, 0], ["Rb", "1c", 0.5, 0.4647, 0], ["Ag", "1b", 0, 0.7299, 0.5], ["Ag", "1d", 0.5, 0.2285, 0.5], ["Hf", "1d", 0.5, 0.7276, 0.5], ["Se", "2e", 0.1671, 0.4979, 0.286], ["Se", "2e", 0.3717, 0.9576, 0.715]], "relaxed_in": "r²SCAN+rVV10", "starting_structure": "a calculated one from the Open Quantum Materials Database"}, "ground_state": {"method": "r²SCAN+rVV10", "program": "dft", "energy_above_hull_meV_per_atom": 2, "magnetic_order": "none"}, "run_times": {"this_property": ["r²SCAN+rVV10 single point with electric field gradients (9 atoms, 150 k-points): 88 s on 4 vCPUs (Intel Xeon)."]}}